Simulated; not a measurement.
{"formula": "AlCrUO6", "space_group": "P-31c", "property": "relaxed structure and formation energy", "method": {"name": "r²SCAN+U (U = 1 eV on Cr and 1 eV on uranium)", "program": "dft", "known_error": "On oxides and halides of Ce and uranium in our tests, it missed measured formation enthalpies by 0.04 eV per atom on average."}, "notes": ["A learned potential took the relaxation's first steps, and DFT finished it. No distortion of lower symmetry was looked for, except any that an order of spins or orbitals brings, so the crystal may be unstable against one.", "The values with spin–orbit coupling rest on a further run, with no atom moved and the spins started along c. All the others leave it out.", "The hull is built from a list of measured and predicted phases of these elements, in the same method. Most of those were relaxed by a learned potential and then loosely by DFT, which in a few left the potential's cell as it was.", "The energies of the metals with a U, and of O₂, F₂ and Cl₂, each have a shift that is fitted to measured formation enthalpies.", "Through its 6 O, Al shares edges with 3 Cr, and corners with 6 U. Through its 6 O, Cr shares edges with 3 Al, and corners with 6 U. Through its 6 O, U shares corners with 6 Al and 6 Cr.", "Our list of phases has no other structure of this formula, so none was compared.", "Uranium has no stable isotope, so this crystal is radioactive.", "The formation energy isn't corrected for spin–orbit coupling.", "In our tests on oxides, the gap in r²SCAN with a U missed measured ones by 0.5 eV on average, and was about as often too wide as too narrow.", "With spin–orbit coupling a gap in r²SCAN+U is usually too narrow, so it needn't be nearer the real one than the gap without.", "r²SCAN+U can choose the wrong magnetic order, or give one to a crystal that really has none."], "structure": {"cell": {"a": 4.941, "c": 9.186}, "sites": [["Al", "2c", "1/3", "2/3", 0.25], ["Cr", "2d", "2/3", "1/3", 0.25], ["U", "2b", 0, 0, 0], ["O", "12i", 0.0106, 0.3498, 0.1348]], "relaxed_in": "r²SCAN+U (U = 1 eV on Cr and 1 eV on uranium)", "before_relaxation": {"source": "a calculated one from the Alexandria database", "space_group": "P-31c", "cell": {"a": 5.005, "c": 9.244}, "sites": [["Al", "2c", "1/3", "2/3", 0.25], ["Cr", "2d", "2/3", "1/3", 0.25], ["U", "2b", 0, 0, 0], ["O", "12i", 0.0132, 0.3486, 0.1342]]}}, "values": {"formation_energy_eV_per_atom": -2.999, "energy_above_hull_meV_per_atom": 12, "band_gap_eV": 1.24, "gap_is_direct": true, "least_direct_gap_eV": 1.24, "density_g_per_cm3": 7.06, "volume_Å3_per_atom": 10.79, "magnetic_order": "ferromagnetic", "kind_of_order_is_decided_in_this_method": true, "net_moment_μB_per_formula_unit": 3.0, "band_gap_with_spin_orbit_eV": 1.09, "dimensions_of_bonding": 3, "is_polar": false, "nearest_neighbours_Å": {"Al–O": 1.9, "Cr–O": 1.97, "U–O": 2.11}, "neighbours": {"Al": "6 O at 1.90 Å [AlO₆ octahedron]", "Cr": "6 O at 1.97 Å [CrO₆ octahedron, angles 83 to 94°]", "U": "6 O at 2.11 Å [UO₆ octahedron]", "O": "1 Al at 1.90 Å, 1 Cr at 1.97 Å and 1 U at 2.11 Å"}, "shortest_distances_of_other_pairs_Å": {"Al–Cr": 2.85, "Al–U": 3.66, "Cr–U": 3.66}, "lowest_mixture_of_other_formulas": [{"formula": "Cr2UO6", "space_group": "P-31m", "share_of_atoms": 0.5, "formation_energy_eV_per_atom": -2.734, "structure_is_from": "the Materials Project"}, {"formula": "Al2O3", "space_group": "R-3c", "share_of_atoms": 0.278, "formation_energy_eV_per_atom": -3.397, "structure_is_from": "the Materials Project"}, {"formula": "UO3", "space_group": "I4/mmm", "share_of_atoms": 0.222, "formation_energy_eV_per_atom": -3.15, "structure_is_from": "our own calculations"}], "energy_above_that_mixture_meV_per_atom": 12}, "notes_on_the_results": {"notes": ["The formation energy is relative to fcc Al, Cr's fitted energy, uranium's fitted energy and O₂'s fitted energy.", "Occupations of the d and f shells' natural orbitals, out of 1 for each spin, with U = 1 eV on Cr and 1 eV on uranium: Cr, majority 0.97 × 3, 0.31 × 2 and minority 0.25 × 2, 0.09 × 3; U, majority 0.30 × 2, 0.28, 0.17 × 2, 0.09, 0.01 and minority 0.26 × 2, 0.25, 0.12 × 2, 0.09, 0.01.", "The band gap is direct, at a point near k = (0.58, −0.29, 0.11). Both edges of the gap belong to the majority spin. The conduction bands are as low at M, to within 0.01 eV. Here k is in the reciprocal axes of the conventional cell."]}, "run_times": {"relaxation_and_ground_state": ["The learned potential PET-OMat, first guess at the structure, which DFT may not use (18 atoms): 10 s on 4 vCPUs (AMD EPYC).", "r²SCAN+U single point, 5 runs (18 atoms): from 12 s (48 k-points, light settings) to 37 s (75 k-points, spin-polarised) on 4 vCPUs (Intel Xeon), summing to 1.8 min.", "r²SCAN+U single point, 6 runs (spin-polarised): from 11 s (18 atoms, 256 k-points) to 61 s (36 atoms, 128 k-points) on 16 vCPUs (Intel Xeon), summing to 2.4 min.", "r²SCAN+U relaxation (18 atoms, 75 k-points, spin-polarised, 6 steps): 30 s on 16 vCPUs (Intel Xeon).", "r²SCAN+U single point with band energies, 2 runs (18 atoms, 256 k-points, spin-polarised): 14 s (bands at 17 k-points) and 19 s (bands at 57 k-points) on 16 vCPUs (Intel Xeon).", "r²SCAN+U single point with band energies (18 atoms, 48 k-points, bands at 18 k-points, spin-polarised): 23 s on 4 vCPUs (Intel Xeon).", "r²SCAN+U+SOC single point with band energies, 2 runs (18 atoms, 48 k-points): 66 s (bands at 18 k-points) and 6.3 min (with a search for the band edges over many further k-points) on 16 vCPUs (Intel Xeon).", "Together these used 3.1 vCPU-hours."]}}